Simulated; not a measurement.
{"formula": "Mg2Rh2Zn", "space_group": "P4/mbm", "property": "Bader charges", "method": {"name": "r²SCAN, with Bader's analysis of the density", "program": "our DFT code", "known_error": "In our tests on over 100 crystals, our DFT code's and VASP's mean charges of an element differed by 0.01 e in the median, and by about 0.3 e at most, in perchlorates, where our DFT code's match a calculation with all the electrons."}, "notes": ["A Bader charge is not an oxidation state: in a salt it's usually smaller, and in an alloy it also counts how the atoms share the space.", "Our own script averages the atoms' charges, and gives any maximum of the density on a bond between two like atoms of a non-metal or metalloid to those atoms.", "Electrons between the atoms, as in an electride, count as an atom's unless the density has a maximum there."], "values": {"mean_charges_e": {"Mg": 1.57, "Rh": -1.58, "Zn": 0.02}, "mean_basin_volumes_Å3": {"Mg": 5.9, "Rh": 25.9, "Zn": 16.5}}, "structure": {"cell": {"a": 6.486, "c": 3.812}, "sites": [["Mg", "4g", 0.1623, 0.6623, 0], ["Rh", "4h", 0.3577, 0.8577, 0.5], ["Zn", "2b", 0, 0, 0.5]], "relaxed_in": "r²SCAN", "starting_structure": "a calculated one from the Open Quantum Materials Database"}, "ground_state": {"method": "r²SCAN", "program": "our DFT code", "energy_above_hull_meV_per_atom": 27, "magnetic_order": "none"}, "run_times": {"this_property": ["Our DFT code, r²SCAN single point with Bader charges (10 atoms, 576 k-points): 26 s on 4 vCPUs (AMD EPYC)."]}}